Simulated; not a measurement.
{"film": "amorphous In₂O₃", "defect": "one H in an oxygen vacancy", "method": "Plane-wave PAW DFT in VASP 6.6.1, with the potentials In_d, Ga_d_GW, Zn, O and H, at 450 eV, in a periodic amorphous cell of about 72 metal atoms, made self-consistent at the one k-point (¼, ¼, ¼). Each run begins with a rough one in PBEsol, which in a charged cell gives a BRMIX warning, as it starts from neutral atoms. Every run is a single point at a structure that r²SCAN relaxed in our DFT code, in a cell that a learned potential had quenched. A defect's structure is a minimum from a search about one site. It needn't be the lowest there, nor its charge the stable one. The cell has one defect for about 100 O, and a uniform background cancels any charge. Its O are matched to the perfect film's by the least movement, which also names any vacant site, and a distance from the defect is from the nearest of that site and its H. r²SCAN and LAK are meta-GGAs, and HSE06 is a screened hybrid. A shift is a core electron's binding energy, as XPS sees it, less its element's mean in the perfect cell. An initial-state shift has no hole, and is that of the depth of r²SCAN's 1s level, for the metals too. A shift with the hole comes from the cost in total energy of taking an electron from one atom's O 1s, In 3d, Ga 2p or Zn 2p shell and out of the cell, while the valence electrons relax, without spin, and the atoms and the other core electrons are held. That cost less the 1s level's depth is set against its mean over eight O, or two atoms of that metal, drawn at random from the perfect cell, and the difference is added to the initial-state shift. A defect's cell is aligned with the perfect one on the levels of the half of the atoms that lie furthest from the defect. The atoms described are any hydroxyl's O, the nearest metal to any H on metal and, where electrons are trapped, the nearby metal or pair of metals whose spheres gain most s electrons in r²SCAN. Beside an H, those must also match the metals that hold the electrons in our DFT code. If that leaves no O or no metal, the most changed one is added, which is that within 4 Å whose 1s level the defect moves most, up or down. In, Ga and Zn count as bonded to O within 2.65, 2.35 and 2.5 Å, and to H within 2.45, 2.2 and 2.25, and H to O within 1.3.", "film's_making": "The film is modelled by 7 cubic, periodic and stoichiometric cells of 180 atoms, with no surface and no hydrogen of their own. A learned potential cooled each from a melt, at 30 K/ps from 1,900 to 700 K, at no pressure. Most compositions were cooled more slowly, but those like this one then tend to crystallise. 5 more of this film's cells were dropped for beginning to crystallise. r²SCAN relaxed the cells to zero pressure, though a cube keeps a shear stress of about 1 GPa, and aged them: it put a vacancy (neutral, and +2) or a proton at each O, or a hydride beside each metal atom, relaxed, undid that and relaxed again, and kept any form that was over 0.04 eV lower with no O–O or metal–metal bond. A wider search can still find lower ones. A sputtered or ALD film isn't made so, and its structure may differ.", "known_errors": "An initial-state shift can have the wrong sign beside a defect: in our first 450 or so defects, r²SCAN's hole added 0.4 to 1.0 eV at a hydroxyl, and took 0.3 to 1.0 eV from a metal with trapped electrons, 0.2 ± 0.1 from a hydride's metal and 0.1 ± 0.2 from an O beside a vacancy. Beside a charged defect that was alone, with no free carriers, the shifts would be roughly 0.2 eV higher for each positive charge and lower for each negative one, which can be 100% of them, and that isn't added. The few drawn atoms leave the zero of the shifts with a hole unsure by about 0.04 eV, or 8% of a shift of 0.5 eV. In five defects' cells, a cutoff of 600 eV or four k-points moved r²SCAN's shifts by at most 0.01 eV, or 2% of their mean size. Between gases, such shifts were within about 5% of those of PySCF with all electrons, though each metal had only two or three gases. No larger cell was tried, and no second code has repeated a film.", "lab_check": "Against hydroxyls' measured O 1s shifts in eight crystalline hydroxides and oxyhydroxides, r²SCAN's were 14% (0.16 eV) off on average, mostly too small, which passes our bar of 25%. LAK's and HSE06's were 12% off. In amorphous InGaZnO₄, ZnGa₂O₄ and ZnAl₂O₄, seven separations of O 1s from a metal's line, less the same in that metal's own oxide, were 92% (0.23 eV) off in r²SCAN, which misses that bar, though the sources themselves scatter by 0.1 to 0.3 eV. The shifts of metal–metal bonds in GaSe and InSe had the right sign and were 33% too small, but are too few for a test. No shift at a vacancy or a hydride was checked.", "series": "XPS shifts: single H atoms in oxygen vacancies in amorphous In₂O₃", "cell": {"name": "cell 4, site 116", "atoms_with_no_defect": "In72 O108", "side_Å": 13.44, "film's_density_g/cm³": 6.77}, "charge": "+1", "hydrogen_is": "H on metal", "metals_about_the_vacant_site_in_the_perfect_film": "In4", "atoms_within_4_Å_of_the_defect_or_described_below,_by_their_numbers_in_this_cell,_xyz_in_Å": "the vacant site: 0.32 0.21 0.24; H 179: 0.00 0.00 0.00; In 39: 0.01 -0.26 -1.86; In 54: -1.54 0.62 1.39; In 51: 2.38 -0.71 0.90; O 77: 2.54 1.19 0.09; In 49: 1.28 2.55 0.97; O 102: -2.31 -1.36 0.85; O 125: -0.59 2.50 1.80; O 109: 0.69 -2.84 0.06; O 93: 0.27 2.94 -0.89; O 116: -2.50 1.61 -0.23; O 130: 1.31 -1.52 2.48; O 173: -1.35 -1.92 -2.13; In 19: -1.35 -2.93 -0.31; O 132: 1.12 1.06 -2.97; O 97: -1.60 0.63 -2.89; O 159: 1.75 1.64 2.95; O 129: -1.48 -0.42 3.26; O 100: 1.35 -1.80 -2.88; O 101: 3.25 -1.86 -0.54; In 52: 0.89 -0.15 4.03", "about_this_form": ["A wider search in r²SCAN has since found a lower form at this site and charge.", "The film doesn't go back once this defect is undone, so its changes include a lasting rearrangement."], "atoms": [{"line": "O 1s of atom 116", "is": "the most changed O within 4 Å", "neighbours_(and_how_many_O_each_metal_has)": "In at 2.13 Å (6 O), In at 2.13 Å (5 O), In at 2.21 Å (6 O), In at 2.31 Å (5 O)", "from_the_defect_Å": 2.99, "in_the_perfect_film": "In at 2.07 Å (6 O), In at 2.10 Å (6 O), In at 2.17 Å (6 O)", "moved_from_there_Å": 0.21, "initial-state_shift_in_r²SCAN_eV": -0.05, "of_which_the_change_from_the_perfect_film_eV": 0.67, "shift_with_the_hole_eV": {"r²SCAN": -0.07, "LAK": -0.07, "HSE06": -0.07}}, {"line": "In 3d of atom 39", "is": "the nearest metal to an H on metal", "neighbours": "O at 2.05, 2.11, 2.16 and 2.28 Å; H at 1.88 Å; nearest metal In at 3.10 Å", "from_the_defect_Å": 1.88, "in_the_perfect_film": "O at 2.06, 2.11, 2.15, 2.15 and 2.31 Å; nearest metal In at 3.11 Å", "moved_from_there_Å": 0.09, "initial-state_shift_in_r²SCAN_eV": 0.21, "of_which_the_change_from_the_perfect_film_eV": 0.26, "shift_with_the_hole_eV": {"r²SCAN": 0.01, "LAK": -0.02, "HSE06": 0.01}}], "other_atoms_within_4_Å": {"columns": "the atom (and its neighbours), its distance from the defect in Å, its initial-state shift in r²SCAN, and the change in that from the perfect film, in eV", "rows": ["In 54 (5 O and 1 H, was 6 O) 2.17 0.58 0.53", "In 51 (4 O, was 5 O) 2.36 0.17 0.38", "O 77 (In3) 2.44 0.13 0.54", "In 49 (5 O, was 6 O) 2.63 -0.02 0.01", "O 102 (In4) 2.81 0.67 0.17", "O 125 (In3, was In4) 2.91 0.16 -0.04", "O 109 (In3) 2.93 -0.03 0.16", "O 93 (In3) 2.96 -0.15 -0.12", "O 130 (In3, was In4) 2.99 0.05 -0.20", "O 173 (In4) 3.16 0.30 0.00", "In 19 (5 O) 3.24 0.35 0.20", "O 132 (In3) 3.35 -0.84 0.09", "O 97 (In3) 3.37 -0.71 0.01", "O 159 (In4) 3.37 0.31 0.30", "O 129 (In4) 3.57 0.31 0.02", "O 100 (In4) 3.65 -0.01 0.04", "O 101 (In3) 3.67 -0.35 0.18", "In 52 (6 O, was 5 O) 3.84 -0.01 -0.15"]}, "initial-state_shifts_in_r²SCAN_of_the_cell's_107_O": {"mean_change_from_the_perfect_film_of_the_14_within_4_Å_eV": 0.13, "greatest_eV": {"here": 0.83, "at_the_same_sites_in_the_perfect_film": 0.6}, "number_over_+0.8_eV": {"here": 1, "at_the_same_sites_in_the_perfect_film": 0}}, "rough_addition_to_the_shifts_beside_the_defect_if_it_were_alone,_with_no_background_or_free_carriers,_as_a_point_charge_in_the_film's_calculated_static_permittivity_eV": 0.16, "mean_seconds_for_one_hole_on_16_vCPUs,_with_the_last_two_starting_from_r²SCAN's_orbitals": {"the start in PBEsol": 214, "r²SCAN": 302, "LAK": 380, "HSE06": 2146}, "run_times": ["r²SCAN ground state, with core levels and field gradients, in VASP, 2 runs (180 atoms): 372 to 721 s each on 16 vCPUs (AMD EPYC).", "single points with a core hole in r²SCAN, then LAK, then HSE06, in VASP, 2 runs (180 atoms): 2,745 to 3,344 s each on 16 vCPUs (Intel Xeon).", "LAK ground state, with core levels and field gradients, in VASP (180 atoms): 625 s on 16 vCPUs (Intel Xeon).", "HSE06 ground state, with core levels and field gradients, in VASP (180 atoms): 3,771 s on 16 vCPUs (AMD EPYC)."]}